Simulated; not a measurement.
{"formula": "Pb3SnTe4", "space_group": "Pm-3m", "property": "Seebeck coefficient against doping and temperature", "of": {"carriers": "holes"}, "method": {"name": "Boltzmann equation at a constant relaxation time, on r²SCAN's bands with spin–orbit coupling and without rVV10", "program": "The DFT code and BoltzTraP2 26.3.1", "known_error": "In our tests on six undoped semimetals at 300 K, it had the wrong sign in four, and missed the measured coefficients by 9 to 177 μV/K. In later tests with the DFT code on ScAs and WSi₂, whose bands overlap by over 1 eV, it had the right signs, and missed their small coefficients by up to 7 μV/K. Our only test on a doped crystal whose bands overlap by over 0.1 eV in r²SCAN was Cu₃SbSe₄, which is really a semiconductor, and there it missed measured coefficients by up to 340 μV/K."}, "notes": ["Each mass is that of one parabolic band with as many holes and the same conductivity or Seebeck coefficient. Those are of the holes alone, and count the undoped crystal's own among them.", "While one sign of carrier conducts, the coefficient depends on how the relaxation time changes with energy, and not on its length. The second set of values has scattering in proportion to the density of states, which in doped crystals missed measurements by more, nearly always falling short, and sometimes had the wrong sign. Among undoped semimetals it had the measured sign in CoSi, NbP, NbAs, TaAs and ScAs, but on r²SCAN's bands not in Fe₂VAl.", "The highest power factor is sought among the dopings of 10¹⁷ to 10²¹ per cm³ that give the coefficient the carriers' own sign, and leave the Fermi level within 0.5 eV of the overlap.", "Doping only moves the Fermi level in the static crystal's bands, which is crude at 10²¹ per cm³. Phonon drag and polarons are left out, and whether the crystal can be so doped or so heated isn't calculated.", "The remaining notes are on the crystal's structure and ground state.", "Without spin–orbit coupling, the gap in r²SCAN+rVV10 of a compound of Pb, Bi or Po can be far wider than the real one, as it is in PbTe and Bi₂Te₃.", "With spin–orbit coupling a gap in r²SCAN+rVV10 is usually too narrow, so it needn't be nearer the real one than the gap without."], "caution": "Some of these results are doubtful; see the notes after them.", "structure": {"cell": {"a": 6.454}, "sites": [["Pb", "3c", 0, 0.5, 0.5], ["Sn", "1a", 0, 0, 0], ["Te", "1b", 0.5, 0.5, 0.5], ["Te", "3d", 0.5, 0, 0]], "relaxed_in": "r²SCAN+rVV10", "starting_structure": "an ordered model of a disordered alloy, made by putting other elements into a structure from the Materials Project or the Crystallography Open Database and relaxing it with the learned potential PET-OMat"}, "values": {"net_doping_per_cm3": [1e+18, 1e+19, 1e+20, 1e+21], "seebeck_coefficient_microvolt_per_K": {"300 K": [9, 39, 62, 43], "600 K": [-26, 11, 148, 78], "900 K": [-23, 4, 165, 105]}, "seebeck_coefficient_with_scattering_by_density_of_states_microvolt_per_K": {"300 K": [-39, -43, -19, 23], "600 K": [-23, -29, -26, 24], "900 K": [-24, -26, -34, 10]}, "conductivity_over_relaxation_time_1e18_per_ohm_m_s": {"300 K": [3.0, 3.5, 9.0, 100], "600 K": [4.7, 4.7, 10, 89], "900 K": [7.8, 7.7, 11, 78]}, "undoped_seebeck_coefficient_microvolt_per_K": {"300 K": 2, "600 K": -31, "900 K": -26}, "undoped_seebeck_coefficient_with_scattering_by_density_of_states_microvolt_per_K": {"300 K": -36, "600 K": -22, "900 K": -24}, "undoped_conductivity_over_relaxation_time_1e18_per_ohm_m_s": {"300 K": 3.0, "600 K": 4.7, "900 K": 7.8}, "undoped_carriers_of_each_sign_per_cm3": {"300 K": 5e+18, "600 K": 1.2e+19, "900 K": 2.6e+19}, "fermi_level_below_the_valence_band_top_eV": {"300 K": [0.0, 0.03, 0.21, 0.42], "600 K": [-0.01, 0.02, 0.17, 0.41], "900 K": [-0.02, 0.0, 0.12, 0.38]}, "conductivity_mass_in_electron_masses": {"300 K": [0.15, 0.16, 0.32, 0.28], "600 K": [0.21, 0.22, 0.29, 0.32], "900 K": [0.26, 0.27, 0.3, 0.36]}, "seebeck_mass_in_electron_masses": {"300 K": [0.29, 0.26, 0.46, 1.5], "600 K": [0.31, 0.32, 0.73, 1.3], "900 K": [0.61, 0.63, 0.9, 1.3]}, "highest_power_factor_over_relaxation_time_1e10_W_per_m_K2_s": {"300 K": 46, "600 K": 79, "900 K": 100}, "doping_at_that_power_factor_per_cm3": {"300 K": 4e+20, "600 K": 5e+20, "900 K": 6e+20}, "seebeck_coefficient_at_that_power_factor_microvolt_per_K": {"300 K": 100, "600 K": 130, "900 K": 142}, "overlap_of_these_bands_eV": 0.14}, "ground_state": {"method": "r²SCAN+rVV10", "program": "dft", "energy_above_hull_meV_per_atom": 5, "magnetic_order": "none"}, "notes_on_the_results": {"notes": ["The undoped crystal's own electrons and holes change the coefficient by 10 μV/K or more up to 10¹⁹ per cm³ at 300 K, up to 10²⁰ at 600 K and up to 10²⁰ at 900 K, and the second set's often at heavier doping and lower temperature too. Those values, of which some even have their sign reversed, hang on the overlap, and on giving electrons and holes the same relaxation time. r²SCAN can close a real gap. HSE06 gives these bands no gap.", "The bands have an overlap of 0.14 eV, against a gap of 0.23 eV without spin–orbit coupling. A narrow gap or an overlap can change much with the method, and these results with it.", "Within 0.3 eV of their top, the valence bands have maxima at a point near k = (0.45, 0.45, 0.45) (8 valleys), at R (one valley, shared by 2 bands, 0.22 eV lower) and at R (one valley, 0.24 eV lower). Here k is in the reciprocal axes of the conventional cell. Valleys with a barrier of under 15 meV between them count as one. Where two bands cross, the interpolation can make the crossing look like a valley.", "The sums count the calculated bands' states within 1.2 eV of the band edges, with BoltzTraP2's limit on the Fermi function's argument (fd._FD_XMAX) set to 60. For the second set, our script finds the mean squared velocity at each energy in bins of 0.005 meV, on up to eight randomly shifted k-meshes.", "BoltzTraP2 interpolated the bands from 205 k-points that symmetry leaves distinct, and misses further points near the edges by about 5 meV. As a check, the sums were repeated with those further points in the interpolation, and on a coarser mesh of the interpolated bands, each time with other random shifts. That changes the given tables of Seebeck coefficients and conductivities by 4% or less, with a coefficient's size taken as at least 86 μV/K and at most 500.", "The undoped values hang on the overlap, and the coefficient above all on the assumption that electrons and holes have the same relaxation time. At 300 K the two sets disagree even in its sign, so the bands alone don't settle it."]}, "run_times": {"this_property": ["r²SCAN single point, 2 runs (8 atoms): 3 s (32 k-points) and 5 s (128 k-points) on 4 vCPUs (AMD EPYC).", "r²SCAN single point with band energies, 3 runs (8 atoms, 5×5×5 k-mesh): from 4 s (bands at 2 k-points) to 10 s (bands at 36 k-points) on 4 vCPUs (AMD EPYC), summing to 19 s.", "r²SCAN+SOC single point with band energies, 4 runs (8 atoms, 5×5×5 k-mesh): from 10 s (bands at 14 k-points) to 24 s (bands at 108 k-points) on 16 vCPUs (AMD EPYC), summing to 71 s.", "BoltzTraP2, band interpolation and Boltzmann transport, 3 runs (8 atoms, 14 bands): from 18 s (229 irreducible k-points) to 33 s (205 irreducible k-points) on 4 vCPUs (AMD EPYC), summing to 70 s.", "BoltzTraP2, band interpolation and search for valleys (8 atoms, 14 bands, 205 irreducible k-points): 7 s on 4 vCPUs (AMD EPYC).", "Together these used 26 vCPU-minutes."]}}